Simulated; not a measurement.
{"formula": "CuMgScS3", "space_group": "P2_1/m", "property": "electric field gradients and quadrupole couplings", "method": {"name": "r²SCAN", "program": "dft", "known_error": "In our tests on 74 crystals, 83 quadrupole couplings of various elements lay typically 10% from the measured ones, and within 25% four times in five, though small ones can be far off."}, "notes": ["The gradients are for atoms at rest. Vzz is the tensor's principal value of largest size. A coupling is the size of eQVzz/h, for the isotope's tabulated quadrupole moment Q (Stone, IAEA, INDC(NDS)-0833, 2021). A site's number counts its element's sites in the structure's order.", "The remaining notes are on the crystal's structure and ground state.", "r²SCAN puts Cu's and Ag's filled d levels too high, so such a compound's gap is typically 0.6 to 1.1 eV too narrow, and can close."], "structure": {"cell": {"a": 7.115, "b": 3.599, "c": 8.578, "beta": 102.02}, "sites": [["Cu", "2e", 0.0931, 0.25, 0.0827], ["Mg", "2e", 0.2163, 0.25, 0.7737], ["Sc", "2e", 0.6811, 0.25, 0.6718], ["S", "2e", 0.0686, 0.25, 0.3416], ["S", "2e", 0.5879, 0.25, 0.3533], ["S", "2e", 0.7326, 0.25, 0.9809]], "relaxed_in": "r²SCAN", "starting_structure": "a calculated one from the Open Quantum Materials Database"}, "values": {"sites": {"Cu": {"Vzz_1e21_V_per_m2": 2.77, "asymmetry": 0.1, "Vzz_axis": "at 67° to its shortest bond (to S)", "isotope": "63Cu", "quadrupole_coupling_size_MHz": 14.7, "highest_NQR_line_MHz": 7.37}, "Mg": {"Vzz_1e21_V_per_m2": 0.83, "asymmetry": 0.6, "isotope": "25Mg", "quadrupole_coupling_size_MHz": 4.01, "highest_NQR_line_MHz": 1.13}, "Sc": {"Vzz_1e21_V_per_m2": 0.61, "asymmetry": 0.07, "isotope": "45Sc", "quadrupole_coupling_size_MHz": 3.24, "highest_NQR_line_MHz": 0.695}, "S1": {"Vzz_1e21_V_per_m2": 2.61, "asymmetry": 0.22, "isotope": "33S", "quadrupole_coupling_size_MHz": 4.38, "highest_NQR_line_MHz": 2.21}, "S2": {"Vzz_1e21_V_per_m2": -2.04, "asymmetry": 0.29, "isotope": "33S", "quadrupole_coupling_size_MHz": 3.42, "highest_NQR_line_MHz": 1.73}, "S3": {"Vzz_1e21_V_per_m2": -3.88, "asymmetry": 0.79, "isotope": "33S", "quadrupole_coupling_size_MHz": 6.5, "highest_NQR_line_MHz": 3.57}}}, "ground_state": {"method": "r²SCAN", "program": "dft", "energy_above_hull_meV_per_atom": 109, "magnetic_order": "none"}, "notes_on_the_results": {"notes": ["By Löwdin's projections, Cu's d orbitals hold 9.77 electrons, and dxy + dx²−y² − (dxz + dyz)/2 − dz² is −0.01, with z along the axis of Vzz. These counts move charge from anions to cations, so they compare only between sites with like neighbours, and to about 0.03 electron. A positive imbalance makes Vzz more positive, but uneven p orbitals, which aren't counted, often outweigh it."]}, "run_times": {"this_property": ["r²SCAN single point with electric field gradients (12 atoms, 168 k-points): 16 s on 4 vCPUs (AMD EPYC).", "r²SCAN single point (12 atoms, 168 k-points): 18 s on 4 vCPUs (AMD EPYC).", "Together these used 2.3 vCPU-minutes."]}}